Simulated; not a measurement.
{"formula": "Tl4SeI2", "space_group": "Pbam", "property": "relaxed structure and formation energy", "method": {"name": "r²SCAN+rVV10", "program": "our DFT code"}, "notes": ["A learned potential took the relaxation's first steps, and DFT finished it. No distortion of lower symmetry was looked for, except any that an order of spins or orbitals brings, so the crystal may be unstable against one.", "The values with spin–orbit coupling rest on a further run, with no atom moved. All the others leave it out. In our tests on six compounds, our DFT code and VASP differed by 0.01 eV per atom on average in the coupling's effect on the formation energy.", "The hull is built from a list of measured and predicted phases of these elements, in the same method. Most of those were relaxed by a learned potential and then loosely by DFT, which in a few left the potential's cell as it was.", "Without spin–orbit coupling, which lowers free atoms of Tl, Pb, Bi and Po, the cohesive energy is too high.", "A label such as Tl1 counts that element's sites, in the structure's order.", "The formation energy is relative to hcp Tl, trigonal Se and solid I₂.", "Our list of phases has no other structure of this formula, so none was compared.", "Without spin–orbit coupling, a narrow gap in r²SCAN+rVV10 of a compound of Sb, Te, Hg or Tl can be too wide as well as too narrow.", "With spin–orbit coupling a gap in r²SCAN+rVV10 is usually too narrow, so it needn't be nearer the real one than the gap without."], "structure": {"cell": {"a": 9.407, "b": 12.467, "c": 4.521}, "sites": [["Tl", "4g", 0.1361, 0.2207, 0], ["Tl", "4h", 0.2047, 0.9299, 0.5], ["Se", "2a", 0, 0, 0], ["I", "4h", 0.0955, 0.6588, 0.5]], "relaxed_in": "r²SCAN+rVV10", "before_relaxation": {"source": "a calculated one from the Alexandria database", "space_group": "Pbam", "cell": {"a": 9.361, "b": 12.974, "c": 4.792}, "sites": [["Tl", "4g", 0.13, 0.2164, 0], ["Tl", "4h", 0.205, 0.9385, 0.5], ["Se", "2a", 0, 0, 0], ["I", "4h", 0.0993, 0.6702, 0.5]]}}, "values": {"formation_energy_eV_per_atom": -0.551, "energy_above_hull_meV_per_atom": 58, "cohesive_energy_eV_per_atom": 2.7, "band_gap_eV": 1.06, "gap_is_direct": false, "least_direct_gap_eV": 1.32, "density_g_per_cm3": 7.2, "volume_Å3_per_atom": 37.87, "magnetic_order": "none", "formation_energy_with_spin_orbit_eV_per_atom": -0.474, "band_gap_with_spin_orbit_eV": 0.91, "least_direct_gap_with_spin_orbit_eV": 1.14, "dimensions_of_bonding": 3, "is_polar": false, "nearest_neighbours_Å": {"Tl–Se": 3.03, "Tl–I": 3.42}, "neighbours": {"Tl1": "1 Se at 3.03 Å, 4 I at 3.48 Å and 2 Tl at 3.76 Å", "Tl2": "2 Se at 3.10 Å (94° apart), 3 I (1 at 3.42, 1 at 3.53 and 1 at 3.84 Å) and 2 Tl at 3.76 Å", "Se": "6 Tl (2 at 3.03 and 4 at 3.10 Å)", "I": "7 Tl at 3.42 to 3.84 Å"}, "lowest_mixture_of_other_formulas": [{"formula": "Tl6SeI4", "space_group": "P4/mnc", "share_of_atoms": 0.673, "formation_energy_eV_per_atom": -0.655, "structure_is_from": "the Materials Project"}, {"formula": "Tl5Se2I", "space_group": "I4/mcm", "share_of_atoms": 0.327, "formation_energy_eV_per_atom": -0.513, "structure_is_from": "the Materials Project"}], "energy_above_that_mixture_meV_per_atom": 58}, "notes_on_the_results": {"notes": ["Through its 1 Se and 4 I, Tl1 shares edges with 10 Tl, and corners with 9 Tl (Tl–Se/I–Tl 135 to 180°). Through its 2 Se and 3 I, Tl2 shares edges with 8 Tl, and corners with 12 Tl (Tl–Se/I–Tl 94 to 180°).", "No moments survive from a start with parallel spins.", "The band gap is indirect, from the zone-boundary point k = (0.5, 0, 0) to the zone-boundary point k = (0, 0, 0.5). The least direct gap lies at the zone-boundary point k = (0, 0, 0.5). Here k is in the reciprocal axes of the conventional cell."], "on_the_method": {"known_error": "On compounds with a large volume per atom in our tests, it missed measured formation enthalpies by 0.06 eV per atom and volumes by 1.7% on average. Its competing phases and elements may have used any of our builds. Put on one zero, their energies agreed within 0.13 meV per atom in nine of ten, but about one magnetic run in fifty ended in another state."}}, "run_times": {"relaxation_and_ground_state": ["The learned potential PET-MAD, first guess at the structure, which DFT may not use (14 atoms): 8 s on 4 vCPUs (AMD EPYC).", "Our DFT code, r²SCAN+rVV10 single point, 2 runs (14 atoms, 16 k-points): 15 s (spin-polarised) and 17 s on 4 vCPUs (Intel Xeon).", "Our DFT code, r²SCAN+rVV10 relaxation (14 atoms, 16 k-points, 7 steps): 46 s on 4 vCPUs (Intel Xeon Platinum 8488C).", "Our DFT code, r²SCAN+rVV10 relaxation (14 atoms, 72 k-points, 2 steps): 3 s on one H100 GPU.", "Our DFT code, r²SCAN+rVV10 single point with band energies, 3 runs (14 atoms, 20 k-points): from 9 s (bands at 8 k-points) to 28 s (bands at 55 k-points) on 4 vCPUs, summing to 58 s.", "Our DFT code, r²SCAN+rVV10+SOC single point with band energies (14 atoms, 16 k-points, bands at 13 k-points): 91 s on 4 vCPUs (Intel Xeon).", "Our DFT code, r²SCAN+rVV10+SOC single point with band energies (14 atoms, 16 k-points, with a search for the band edges over many further k-points): 28 s on 16 vCPUs (Intel Xeon).", "Together these used 23 vCPU-minutes and 3 s of an H100."]}}